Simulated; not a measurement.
{"formula": "AuIn2", "space_group": "Fm-3m", "property": "sound speeds, the Debye temperature, and rough estimates of the thermal conductivity", "method": {"name": "Christoffel's equation for sound, starting from the crystal as relaxed in LDA", "program": "dft", "run_in": "LDA", "by_quantity": ["Debye temperature, longitudinal speed of sound, transverse speed of sound: LDA, from the elastic constants"], "in_general": "The elastic constants, from strained cells in the ground state's own method, give the speeds and the Debye temperature. Cahill's model gives the conductivity of a glass, and Slack's formula a rough one for the crystal, with no scattering calculated and the anharmonicity guessed from Poisson's ratio. In our test on 51 measured crystals, with r²SCAN's elastic constants, Slack's was typically off by a factor of 2.6, either way. The ground state's own program gives the stresses. Our own scripts fit the elastic constants to them, and apply the published formulas."}, "values": {"longitudinal_sound_speed_of_a_polycrystal_in_km/s": 3.2, "shear_sound_speed_of_a_polycrystal_in_km/s": 1.47, "Debye_mean_of_the_sound_speeds_in_km/s": 1.65, "highest_sound_speed_in_any_direction_in_km/s": 3.25, "lowest_sound_speed_in_any_direction_in_km/s": 1.35, "acoustic_impedance_of_a_polycrystal_in_MRayl": 33.5, "Debye_temperature_from_the_elastic_constants_in_K": 174, "least_lattice_thermal_conductivity_at_300_K_by_Cahill's_model_in_W/(m_K)": 0.41, "lattice_thermal_conductivity_at_300_K_by_Slack's_formula_in_W/(m_K)": null}, "structure": {"cell": {"a": 6.466}, "sites": [["Au", "4a", 0, 0, 0], ["In", "8c", 0.25, 0.25, 0.25]], "relaxed_in": "LDA", "starting_structure": "a measured one from the Crystallography Open Database"}, "notes_on_the_results": {"notes": ["Sound, from the elastic constants by the DFT code's LDA: in a polycrystal 3.20 km/s lengthwise and 1.47 in shear, from a bulk modulus of 77.0 GPa, a shear modulus of 22.6 GPa and a density of 10.48 g/cm³. Its acoustic impedance is 33.5 MRayl.", "The three waves' speeds in km/s are 3.12, 1.56 and 1.56 along a. Over all directions they range from 1.35 to 3.25.", "Debye temperature: 174 K, from a mean speed of 1.65 km/s, which is over the single crystal's directions and weights the slowest waves most.", "Cahill's model gives 0.41 W/(m K) at 300 K for the conductivity that its lattice would have as a glass, which is roughly the least that it could have.", "In LDA it is a metal, whose electrons carry and scatter heat, so Slack's estimate is left out."]}, "run_times": {"this_calculation": ["LDA relaxation in a fixed cell for the elastic constants, 2 runs (3 atoms, 16×16×16 k-mesh, 3 steps): 8 to 13 s each on 16 vCPUs (AMD EPYC)."]}}